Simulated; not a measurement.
{"formula": "Ti4VIn3", "space_group": "P4/mmm", "property": "electric field gradients and quadrupole couplings", "method": {"name": "r²SCAN", "program": "dft", "known_error": "In our tests on 74 crystals, none a known magnet or with a U, 83 quadrupole couplings lay typically 10% from the measured ones, but small ones can be far off, and in four salts with nearly degenerate d orbitals Fe's Mössbauer splittings were mostly 1.6 to 3 times too large."}, "notes": ["The gradients are for atoms at rest. Vzz is the tensor's principal value of largest size. A coupling is the size of eQVzz/h, for the isotope's tabulated quadrupole moment Q (Stone, IAEA, INDC(NDS)-0833, 2021). A site's number counts its element's sites in the structure's order.", "Spin–orbit coupling is left out, which can move the gradients at and beside In. In our tests it moved some heavy elements' by next to nothing, and Bi's in Bi₂Se₃ by over half.", "The gradients are those of the magnetic state, whose order, uneven filling of the orbitals or slight distortion can give a site a gradient or an asymmetry that the structure's symmetry forbids. Where it makes a site's atoms differ, the largest is given. An NQR line leaves out the hyperfine field of that order, which would split it.", "The remaining notes are on the crystal's structure and ground state.", "r²SCAN can give a metal moments that are too large, or that the real one lacks, and can choose the wrong order."], "caution": "Some of these results are doubtful; see the notes after them.", "values": {"sites": {"Ti1": {"Vzz_1e21_V_per_m2": 2.32, "asymmetry": 0.09, "isotope": "49Ti", "quadrupole_coupling_size_MHz": 13.9, "highest_NQR_line_MHz": 2.97}, "Ti2": {"Vzz_1e21_V_per_m2": 3.07, "asymmetry": 0.09, "isotope": "49Ti", "quadrupole_coupling_size_MHz": 18.3, "highest_NQR_line_MHz": 3.92}, "V": {"Vzz_1e21_V_per_m2": 6.66, "asymmetry": 0.07, "isotope": "51V", "quadrupole_coupling_size_MHz": 8.37, "highest_NQR_line_MHz": 1.79}, "In1": {"Vzz_1e21_V_per_m2": -9.36, "asymmetry": 0.0, "Vzz_axis": "along c", "isotope": "115In", "quadrupole_coupling_size_MHz": 175, "highest_NQR_line_MHz": 29.1}, "In2": {"Vzz_1e21_V_per_m2": -7.43, "asymmetry": 0.0, "Vzz_axis": "along c", "isotope": "115In", "quadrupole_coupling_size_MHz": 139, "highest_NQR_line_MHz": 23.1}}}, "structure": {"cell": {"a": 3.151, "c": 14.565}, "sites": [["Ti", "2g", 0, 0, 0.0979], ["Ti", "2g", 0, 0, 0.3648], ["V", "1c", 0.5, 0.5, 0], ["In", "1d", 0.5, 0.5, 0.5], ["In", "2h", 0.5, 0.5, 0.2317]], "relaxed_in": "r²SCAN", "starting_structure": "a calculated one from the Alexandria database"}, "ground_state": {"method": "r²SCAN", "program": "dft", "energy_above_hull_meV_per_atom": 35, "magnetic_order": "ferrimagnetic", "kind_of_order_is_decided_in_this_method": false}, "notes_on_the_results": {"notes": ["By Löwdin's projections, In1's p orbital along the axis of Vzz holds 0.95 electrons, and the two across it 0.78 each on average; In2's p orbital along the axis of Vzz holds 0.97 electrons, and the two across it 0.80 each on average. These counts move charge from anions to cations, so they compare only between sites with like neighbours, and to about 0.03 electron. In our tests an imbalance of under 0.2 electron followed the gradient poorly.", "At Ti1, Ti2 and V, a coarser mesh of k-points may change the gradient by up to a quarter, or by 0.04 × 10²¹ V/m² where it is small.", "The remaining notes are on the crystal's structure and ground state.", "In its magnetic order, a distortion strains the crystal by up to 0.4%, which is averaged out in the structure that is given."]}, "run_times": {"this_property": ["r²SCAN single point with electric field gradients, 2 runs (32 atoms, spin-polarised): 2.6 min (98 k-points) and 3.9 min (176 k-points) on 16 vCPUs (AMD EPYC).", "r²SCAN single point (32 atoms, 256 k-points, spin-polarised): 7.2 min on 16 vCPUs (AMD EPYC).", "Together these used 3.7 vCPU-hours."]}}